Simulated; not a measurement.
{"formula": "NiPd2Cu2", "space_group": "C2/m", "property": "magnetic moments under pressure", "method": {"name": "r²SCAN, from cells of slightly less and more volume with the shape and atoms relaxed, at 0 K", "program": "dft", "known_error": "In our tests of r²SCAN on three strongly magnetic metals, the net moment's fall with pressure was within 12% of the measured one in two of them, but three times too small in YFe₂, and in 29 crystals whose d ln m/d ln V was 1 or more, another meta-GGA found no magnetic order in half, and typically differed by a factor of two in the rest."}, "notes": ["The remaining notes are on the crystal's structure and ground state.", "r²SCAN can give a metal moments that are too large, or that the real one lacks, and can choose the wrong order."], "structure": {"cell": {"a": 8.193, "b": 3.719, "c": 5.786, "beta": 133.4}, "sites": [["Ni", "2a", 0, 0, 0], ["Pd", "4i", 0.4055, 0, 0.1986], ["Cu", "4i", 0.1986, 0, 0.5932]], "relaxed_in": "r²SCAN", "starting_structure": "a calculated one from the Alexandria database"}, "values": {"log_moment_slope_with_log_volume": 1.18, "hydrostatic_bulk_modulus_GPa": 174}, "ground_state": {"method": "r²SCAN", "program": "dft", "energy_above_hull_meV_per_atom": 67, "magnetic_order": "ferromagnetic"}, "notes_on_the_results": {"notes": ["With 2% less and more volume (steps of 0.02 in ln V), and the shape and atoms relaxed, in the same magnetic order, the pressure changes by +3.66 and −3.29 GPa, which is a bulk modulus of 174 GPa. Each 1% of volume changes a by 0.35%, b by 0.31% and c by 0.36%, and the angles too.", "The integral of the spin density's size, which is 0.26 μB per atom, changes by −2.38% when squeezed and by +2.34% when stretched, so d ln m/d ln V is 1.18. The net moment changes by −0.023 and +0.024 μB per formula unit."]}, "run_times": {"this_property": ["r²SCAN relaxation in a fixed cell, 9 runs (5 atoms, 1,296 k-points, spin-polarised): from 14 s (1 step) to 50 s (3 steps) on 16 vCPUs, summing to 5.0 min."]}}